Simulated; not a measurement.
{"formula": "Zr2FeNiSb2", "space_group": "I-42d", "property": "refractive index and optical absorption", "method": {"name": "r²SCAN by independent particles, moved to HSE06's gap, without excitons, local fields, phonons or spin–orbit coupling", "program": "dft", "known_error": "In our tests on 54 crystals with direct gaps over 1.2 eV, it missed the refractive index measured below the gap by 3% on average, while Abbe numbers were about a quarter too high, and absorption near the edge was often only half the measured."}, "notes": ["If p, d or f levels of Sb form a band edge, spin–orbit coupling mixes them, which can brighten a weak or forbidden transition, though not one that parity forbids.", "The onsets share the error of HSE06's gap. In our tests on eight compounds of Cr, Fe, Co or Ni without moments, HSE06's gap was always wider than the measured one, by 0.5 to 2.3 eV, about as much as it lay above plain r²SCAN's."], "caution": "The crystal's structure or ground state is in some doubt; see the notes after the results.", "values": {"refractive_index_at_long_wavelengths": 4.16, "electronic_permittivity": 17.3, "refractive_index_at_589_nm": 5.9, "refractive_index_at_589_nm_by_polarisation": {"across c": 5.82, "along c": 6.08}, "birefringence_at_long_wavelengths": 0.039, "birefringence_at_589_nm": 0.264, "abbe_number": null, "onset_of_direct_absorption_at_1_per_μm_eV": 1.7, "onset_above_band_gap_eV": 0.76, "onset_of_direct_absorption_at_10_per_μm_eV": 1.93, "direct_absorption_at_589_nm_per_μm": 19, "efficiency_of_an_ideal_solar_cell_0.5_μm_thick_by_direct_absorption_percent": 13.3}, "structure": {"cell": {"a": 6.092, "c": 12.17}, "sites": [["Zr", "8d", 0.246, 0.25, 0.125], ["Fe", "4a", 0, 0, 0], ["Ni", "4b", 0, 0, 0.5], ["Sb", "8d", 0.7548, 0.25, 0.125]], "relaxed_in": "r²SCAN", "starting_structure": "a calculated one from the Open Quantum Materials Database"}, "ground_state": {"method": "r²SCAN", "program": "dft", "energy_above_hull_meV_per_atom": 0, "magnetic_order": "none"}, "notes_on_the_results": {"notes": ["Every transition is moved up by 0.33 eV, which makes the least direct gap 1.54 eV, as in HSE06. The band gap in HSE06 is 0.94 eV, and without phonons nothing is absorbed between the two.", "The transition across r²SCAN's least direct gap, at Γ, is forbidden or nearly so: its Kane energy 2|p|²/m is under 0.01 eV. The first transition at that point whose mean Kane energy is 1 eV or more lies 0.98 eV higher.", "The polarisations' onsets lie close together: their spread, from where one reaches 1 per μm to where all do, is 0.07 eV.", "Up to 9 eV, the mean ε₂, smoothed by 0.1 eV, has peaks of 29 at 2.5 eV and 7.1 at 8.1 eV.", "Light of 589 nm lies above the direct gap, so the index there is the real part of a complex one, which we haven't tested and which can change fast with the wavelength. The mean index doesn't rise from 656 nm to 486, where it is 5.57 and 5.20, so it has no Abbe number.", "Sunlight (AM1.5G) offers 51.4 mA/cm² above the band gap of 0.94 eV, of which a film 500 nm thick on a mirror, with no reflection at its front, absorbs 22.8 by direct transitions. With only the radiative loss of a perfect absorber with that gap, a film's efficiency would be 13.3%. With so indirect a gap a real film also absorbs with a phonon's help, as silicon does, and could be far more efficient.", "The remaining notes are on the crystal's structure and ground state.", "Without spin–orbit coupling, a narrow gap in r²SCAN of a compound of Sb, Te, Hg or Tl can be too wide as well as too narrow."]}, "run_times": {"this_property": ["HSE06 single point with band energies (12 atoms, 75 k-points, bands at 7 k-points): 75 s on 16 vCPUs (AMD EPYC).", "r²SCAN single point with independent-particle optics, 2 runs (12 atoms, 147 k-points): 35 s (1 k-point for the optics, 57 empty bands) and 10 min (85 empty bands, k·p interpolation between the k-points) on 4 vCPUs (AMD EPYC).", "Together these used 63 vCPU-minutes."]}}